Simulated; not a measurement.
{"formula": "La2Mg4PdAu", "space_group": "Amm2", "property": "plasma frequency and Fermi velocity", "method": {"name": "r²SCAN", "program": "The DFT code and BoltzTraP2 26.3.1", "known_error": "In our tests on 28 metals, its plasma frequencies missed the measured ones by 13% in the median and were mostly too high, most of all in the magnets Fe and FeSn, at 1.7 and 2.6 times the measured."}, "notes": ["BoltzTraP2 interpolated the bands from 1260 irreducible k-points. The sums over the Fermi surface are at 300 K, without spin–orbit coupling. The plasma frequency is Drude's, unscreened. All electrons are taken to have one mean free path λ, which isn't calculated. Correlations that make electrons heavier are left out."], "values": {"plasma_frequency_eV": 3.17, "rms_fermi_velocity_1e5_m_per_s": 4.39, "resistivity_times_mean_free_path_1e-16_ohm_m2": 22.9, "lowest_plasma_frequency_eV": 2.67, "highest_plasma_frequency_eV": 3.98, "resistivity_times_mean_free_path_along_best_axis_1e-16_ohm_m2": 15.3, "resistivity_times_mean_free_path_along_worst_axis_1e-16_ohm_m2": 31.0}, "structure": {"cell": {"a": 8.284, "b": 4.455, "c": 10.528}, "sites": [["La", "2a", 0, 0, 0], ["La", "2b", 0.5, 0, 0.1154], ["Mg", "4c", 0.1919, 0, 0.7105], ["Mg", "4c", 0.3011, 0, 0.4029], ["Pd", "2a", 0, 0, 0.279], ["Au", "2b", 0.5, 0, 0.8271]], "relaxed_in": "r²SCAN", "starting_structure": "a calculated one from the Open Quantum Materials Database"}, "ground_state": {"method": "r²SCAN", "program": "dft", "energy_above_hull_meV_per_atom": 0, "magnetic_order": "none"}, "notes_on_the_results": {"notes": ["The plasma frequency is 3.98 eV along b, 2.68 along c and 2.67 along a, with a root mean square of 3.17. On their own k-mesh, these sums have 0.48 states per eV and atom at the Fermi level.", "The resistivity times λ is 15.3 × 10⁻¹⁶ Ω m² along b, 30.2 along c and 31.0 along a, with a harmonic mean of 22.9."]}, "run_times": {"this_property": ["r²SCAN single point with band energies (8 atoms, 240 k-points, bands at 88 k-points): 35 s on 4 vCPUs (AMD EPYC).", "r²SCAN single point with band energies, 6 runs (8 atoms, 240 k-points): from 18 s (bands at 320 k-points) to 60 s (bands at 1,260 k-points) on 16 vCPUs (AMD EPYC), summing to 3.0 min.", "BoltzTraP2, band interpolation and Boltzmann transport, 4 runs (8 atoms, 6 bands): from 3 s (88 irreducible k-points) to 8 s (1,260 irreducible k-points) on 4 vCPUs (Intel Xeon), summing to 17 s.", "Together these used 52 vCPU-minutes."]}}